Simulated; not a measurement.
{"material": "amorphous SnO₂ on GaN", "family": "amorphous insulators on GaN and silicon carbide", "design": {"channel": "GaN", "host": "Sn", "guest": null, "share": 0.5, "nitrogen": 0}, "what": "one cell of amorphous SnO₂", "formula": "Sn37O74", "method": "Quenched from the melt with the learned potential PET-MAD, which also gave the vibrations, and relaxed with its cell in r²SCAN (our DFT code). The gap with vibrations is from one snapshot, so its difference from the gap at rest is noisy. A gap is at Γ. It passes over one filled level for every 20 anions, and up to as many empty ones that are spread over fewer than ten atoms. The optical permittivity is from r²SCAN in VASP.", "check_against_measurements": {"summary": "Barriers for holes were compared with 18 photoemission values from three groups, mostly of simple oxides on GaN. A change of insulator within one group's values was 0.63 eV off, against 1.03 eV for predicting no change, but among the metal oxides alone it was hardly better than predicting no change. Barriers for electrons failed the same check (1.6 eV off, no better than no change), and oxynitrides, the interface's own dipole and the other properties are unchecked.", "properties": {"barrier for holes": {"bar": "missed, with an error in a change of 0.63 eV, where 0.5 was allowed and predicting no change gives 1.03", "least_change_taken_as_resolved": "0.65 eV"}}, "failed": {"barrier for electrons": "an error in a change of 1.63 eV, against a bar of 0.50 and 1.60 for predicting no change"}}, "known_limit": "Against 12 measured cases on GaN and SiC, ten of this method's conduction edges were within about 0.8 eV, as often high as low. MgO's was about 3 eV too low, and that of an oxide of Al and Ti 1.5 eV too high. So a change in the barrier for electrons between insulators was no better than predicting none.", "caveats": ["By our own rule, a cell is partly crystallised if its cations' strongest Bragg peak is over half a perfect crystal's. Glassy ones have 0.15 to 0.4 of it, and some lie between.", "The hybrid's gaps of these glasses can miss those of real films by about 2 eV either way. Silica's is 9.9 eV against a measured 8.9 (Afanas'ev and Stesmans, 2000), and MgO's barriers on GaN are 2.3 eV for holes and 0.1 for electrons, against a measured 1.2 and 2.8 (Supardan and colleagues, 2019)."], "quench_ps": 14.7, "partly_crystallised": false, "density_g_cm3": 6.033, "optical_permittivity_zz": 4.092, "gap_ev": {"r2scan": 1.436, "hse06": 2.465, "dielectric_dependent_pbe0": 3.143, "dielectric_dependent_pbe0_with_vibrations": 2.946}, "cations": {"Sn": {"anions_around": 5.649, "median_bond_angstrom": 2.067}}, "largest_force_left_ev_angstrom": 0.051, "structure_from_learned_potential": {"lattice_angstrom": [[11.555, 0.0, 0.0], [0.0, 11.555, 0.0], [0.0, 0.0, 11.555]], "sites_fractional": [["O", 0.1309, 0.7236, 0.3107], ["Sn", 0.6609, 0.5075, 0.0461], ["O", 0.2899, 0.3745, 0.8626], ["O", 0.672, 0.4846, 0.6006], ["Sn", 0.9791, 0.4228, 0.3983], ["O", 0.0356, 0.16, 0.7728], ["Sn", 0.5977, 0.8465, 0.351], ["O", 0.2555, 0.2003, 0.6829], ["O", 0.6495, 0.0501, 0.5974], ["Sn", 0.619, 0.0114, 0.7558], ["O", 0.1893, 0.1231, 0.4577], ["O", 0.6435, 0.3348, 0.0518], ["O", 0.5005, 0.9797, 0.4101], ["Sn", 0.1141, 0.086, 0.632], ["O", 0.8449, 0.9613, 0.106], ["O", 0.112, 0.0219, 0.0694], ["O", 0.2636, 0.9811, 0.608], ["Sn", 0.2952, 0.7626, 0.3163], ["Sn", 0.5263, 0.7304, 0.0976], ["O", 0.4024, 0.1617, 0.4883], ["O", 0.4212, 0.1167, 0.1972], ["Sn", 0.5742, 0.1313, 0.4659], ["Sn", 0.6078, 0.2917, 0.8848], ["O", 0.1717, 0.2836, 0.0615], ["Sn", 0.08, 0.6276, 0.1769], ["O", 0.4595, 0.8025, 0.2434], ["O", 0.111, 0.4822, 0.7236], ["O", 0.9191, 0.1675, 0.9902], ["Sn", 0.9307, 0.8619, 0.766], ["Sn", 0.7631, 0.6991, 0.5386], ["O", 0.9872, 0.8477, 0.935], ["O", 0.7918, 0.5291, 0.1421], ["O", 0.0978, 0.7776, 0.5422], ["O", 0.3025, 0.3636, 0.3752], ["O", 0.272, 0.9387, 0.2863], ["Sn", 0.2234, 0.3188, 0.224], ["O", 0.6134, 0.7677, 0.5005], ["Sn", 0.7668, 0.0675, 0.2359], ["O", 0.5807, 0.8778, 0.8572], ["Sn", 0.2635, 0.8121, 0.641], ["O", 0.0911, 0.509, 0.4871], ["Sn", 0.9765, 0.8706, 0.4563], ["Sn", 0.5102, 0.4232, 0.6143], ["O", 0.0797, 0.2751, 0.5698], ["O", 0.2402, 0.6425, 0.6466], ["O", 0.7072, 0.6747, 0.7277], ["O", 0.8624, 0.8357, 0.604], ["Sn", 0.16, 0.4444, 0.9812], ["Sn", 0.283, 0.0368, 0.1318], ["O", 0.3916, 0.3542, 0.1697], ["O", 0.2478, 0.1111, 0.9213], ["O", 0.6347, 0.1666, 0.3057], ["O", 0.0425, 0.5813, 0.0049], ["Sn", 0.388, 0.8984, 0.8746], ["O", 0.0755, 0.3019, 0.3269], ["O", 0.5137, 0.4959, 0.4499], ["O", 0.6812, 0.453, 0.869], ["O", 0.6752, 0.1082, 0.0909], ["O", 0.8844, 0.5861, 0.6062], ["O", 0.52, 0.5616, 0.1388], ["O", 0.0641, 0.941, 0.7053], ["O", 0.3344, 0.6022, 0.2878], ["O", 0.8612, 0.3643, 0.7305], ["Sn", 0.0071, 0.8897, 0.1153], ["O", 0.7946, 0.9586, 0.8216], ["O", 0.5036, 0.298, 0.745], ["Sn", 0.2912, 0.5125, 0.7525], ["Sn", 0.4412, 0.4742, 0.2902], ["Sn", 0.0845, 0.1681, 0.9539], ["O", 0.4687, 0.5518, 0.7437], ["O", 0.4341, 0.735, 0.9484], ["O", 0.0163, 0.9443, 0.2938], ["O", 0.3783, 0.9299, 0.0409], ["O", 0.3367, 0.4129, 0.6107], ["O", 0.0165, 0.7026, 0.7674], ["Sn", 0.8165, 0.6551, 0.2544], ["Sn", 0.5343, 0.235, 0.1553], ["Sn", 0.3292, 0.0051, 0.4422], ["Sn", 0.3567, 0.2088, 0.8286], ["O", 0.1802, 0.482, 0.1558], ["O", 0.9929, 0.0403, 0.4975], ["O", 0.6904, 0.1461, 0.8483], ["O", 0.4269, 0.8045, 0.7204], ["O", 0.6407, 0.665, 0.9685], ["O", 0.2384, 0.589, 0.9014], ["O", 0.5922, 0.3824, 0.2693], ["O", 0.2302, 0.8319, 0.8237], ["O", 0.1947, 0.1455, 0.2391], ["O", 0.7332, 0.9527, 0.3554], ["Sn", 0.6795, 0.4184, 0.4182], ["Sn", 0.0266, 0.3303, 0.7283], ["Sn", 0.2607, 0.2802, 0.5218], ["Sn", 0.7797, 0.51, 0.7308], ["O", 0.3353, 0.8219, 0.474], ["O", 0.9614, 0.5453, 0.2793], ["O", 0.7381, 0.5813, 0.3944], ["O", 0.15, 0.7748, 0.0835], ["O", 0.8667, 0.7519, 0.3991], ["O", 0.4459, 0.0508, 0.7935], ["Sn", 0.1186, 0.723, 0.9157], ["Sn", 0.7951, 0.0596, 0.9675], ["O", 0.9364, 0.7378, 0.1609], ["O", 0.4706, 0.2262, 0.966], ["Sn", 0.048, 0.1191, 0.3383], ["O", 0.6715, 0.7571, 0.2114], ["Sn", 0.0631, 0.6175, 0.6147], ["Sn", 0.5503, 0.702, 0.8102], ["O", 0.8992, 0.1638, 0.2697], ["O", 0.0478, 0.3411, 0.8993], ["O", 0.8341, 0.3489, 0.4342], ["O", 0.5989, 0.2944, 0.5179]]}, "structure_after_r2scan": {"lattice_angstrom": [[11.574, 0.113, -0.021], [0.113, 11.785, 0.052], [-0.021, 0.052, 11.254]], "sites_fractional": [["O", 0.1328, 0.7254, 0.3191], ["Sn", 0.6603, 0.4993, 0.0456], ["O", 0.2889, 0.3728, 0.8655], ["O", 0.6696, 0.4747, 0.6009], ["Sn", 0.9871, 0.4203, 0.41], ["O", 0.0374, 0.1699, 0.7667], ["Sn", 0.5968, 0.8497, 0.3484], ["O", 0.2501, 0.1982, 0.6857], ["O", 0.6494, 0.0535, 0.5965], ["Sn", 0.6183, 0.0087, 0.7569], ["O", 0.1827, 0.1253, 0.4661], ["O", 0.6456, 0.3297, 0.0525], ["O", 0.4996, 0.9821, 0.4092], ["Sn", 0.1158, 0.0763, 0.6387], ["O", 0.8506, 0.964, 0.1074], ["O", 0.1068, 0.0232, 0.0681], ["O", 0.2614, 0.9745, 0.6085], ["Sn", 0.2953, 0.7669, 0.3064], ["Sn", 0.5325, 0.7242, 0.0968], ["O", 0.3959, 0.1591, 0.4876], ["O", 0.4176, 0.1192, 0.1943], ["Sn", 0.5676, 0.1339, 0.4656], ["Sn", 0.6108, 0.2881, 0.8821], ["O", 0.1651, 0.2851, 0.064], ["Sn", 0.0843, 0.6248, 0.1874], ["O", 0.4611, 0.8032, 0.239], ["O", 0.1121, 0.4862, 0.7262], ["O", 0.9142, 0.1718, 0.9851], ["Sn", 0.9311, 0.8581, 0.7712], ["Sn", 0.7654, 0.7011, 0.5379], ["O", 0.9889, 0.8401, 0.9418], ["O", 0.7938, 0.5302, 0.1356], ["O", 0.0965, 0.7856, 0.5515], ["O", 0.3001, 0.3639, 0.3772], ["O", 0.2708, 0.9408, 0.2808], ["Sn", 0.2229, 0.3155, 0.2261], ["O", 0.6156, 0.7717, 0.501], ["Sn", 0.7664, 0.0668, 0.2365], ["O", 0.5803, 0.8737, 0.8553], ["Sn", 0.2678, 0.8059, 0.6359], ["O", 0.0949, 0.5259, 0.4785], ["Sn", 0.974, 0.8715, 0.4563], ["Sn", 0.5069, 0.4218, 0.6117], ["O", 0.0779, 0.3049, 0.5567], ["O", 0.2428, 0.6407, 0.6446], ["O", 0.7036, 0.6689, 0.7214], ["O", 0.8619, 0.8358, 0.6071], ["Sn", 0.1585, 0.4453, 0.9831], ["Sn", 0.2809, 0.0429, 0.123], ["O", 0.3907, 0.353, 0.1679], ["O", 0.2476, 0.1182, 0.9302], ["O", 0.6324, 0.1659, 0.3041], ["O", 0.0482, 0.5845, 0.0099], ["Sn", 0.3912, 0.8952, 0.8706], ["O", 0.0702, 0.3005, 0.3203], ["O", 0.5094, 0.5003, 0.4479], ["O", 0.6789, 0.4474, 0.8659], ["O", 0.6742, 0.104, 0.0874], ["O", 0.8859, 0.5869, 0.6077], ["O", 0.5203, 0.5588, 0.1358], ["O", 0.0602, 0.9502, 0.7323], ["O", 0.3361, 0.6085, 0.2769], ["O", 0.863, 0.3658, 0.7281], ["Sn", 0.0113, 0.8869, 0.1188], ["O", 0.7932, 0.9549, 0.8246], ["O", 0.5012, 0.2966, 0.744], ["Sn", 0.2921, 0.5109, 0.7534], ["Sn", 0.4373, 0.4753, 0.2859], ["Sn", 0.0801, 0.173, 0.9552], ["O", 0.4673, 0.5494, 0.7429], ["O", 0.4348, 0.7345, 0.9483], ["O", 0.0184, 0.9465, 0.2962], ["O", 0.3755, 0.9319, 0.0376], ["O", 0.3346, 0.4084, 0.6126], ["O", 0.0198, 0.7029, 0.7705], ["Sn", 0.82, 0.6514, 0.2522], ["Sn", 0.5316, 0.2342, 0.1552], ["Sn", 0.3274, 0.0048, 0.4389], ["Sn", 0.3573, 0.2094, 0.8313], ["O", 0.1838, 0.4792, 0.1611], ["O", 0.9932, 0.0368, 0.5036], ["O", 0.6908, 0.1441, 0.8425], ["O", 0.431, 0.8018, 0.7127], ["O", 0.6415, 0.6558, 0.9632], ["O", 0.2434, 0.5859, 0.9059], ["O", 0.5916, 0.3839, 0.2673], ["O", 0.2352, 0.8262, 0.8218], ["O", 0.1948, 0.1444, 0.2424], ["O", 0.7338, 0.9485, 0.3528], ["Sn", 0.6799, 0.4216, 0.4172], ["Sn", 0.0289, 0.3375, 0.7251], ["Sn", 0.2577, 0.279, 0.524], ["Sn", 0.7786, 0.5076, 0.7282], ["O", 0.3368, 0.8226, 0.4685], ["O", 0.9621, 0.5403, 0.281], ["O", 0.7354, 0.5843, 0.3946], ["O", 0.1579, 0.7732, 0.091], ["O", 0.8703, 0.7503, 0.3995], ["O", 0.4447, 0.05, 0.7929], ["Sn", 0.1257, 0.7215, 0.92], ["Sn", 0.7976, 0.0598, 0.9661], ["O", 0.9412, 0.7372, 0.1652], ["O", 0.4747, 0.2236, 0.9667], ["Sn", 0.0463, 0.1205, 0.3398], ["O", 0.6738, 0.7559, 0.2081], ["Sn", 0.0652, 0.6219, 0.6149], ["Sn", 0.5486, 0.6975, 0.8061], ["O", 0.8939, 0.1621, 0.2773], ["O", 0.0444, 0.3462, 0.9006], ["O", 0.8364, 0.3569, 0.4375], ["O", 0.5908, 0.2954, 0.5111]]}, "run_times": ["r²SCAN and HSE06 on the channel's crystal in our DFT code (4 atoms): 11 s on 16 vCPUs (Intel Xeon).", "melt, quench and vibrations of the glass with PET-MAD, 6 runs (111 atoms): 838 to 2,584 s each on 4 vCPUs (AMD EPYC, Intel Xeon).", "r²SCAN relaxation of the glass in our DFT code, 6 runs (111 atoms): 96 to 337 s each on 16 vCPUs (AMD EPYC).", "levels of the glass in our DFT code, once with HSE06 and twice with dielectric-dependent PBE0, 6 runs (111 atoms): 281 to 1,157 s each on 16 vCPUs (AMD EPYC, Intel Xeon).", "melt and quench of the insulator on the channel with PET-MAD, 10 runs (291 atoms): 908 to 3,306 s each on 16 vCPUs (AMD EPYC, Intel Xeon).", "r²SCAN relaxation of the stack in our DFT code, 10 runs (381 atoms): 415 to 918 s each on 16 vCPUs (AMD EPYC, Intel Xeon)."]}